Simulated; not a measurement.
{"formula": "SnMo6S8", "space_group": "R-3", "property": "plasma frequency and Fermi velocity", "method": {"name": "r²SCAN", "program": "The DFT code and BoltzTraP2 26.3.1", "known_error": "In our tests on 28 metals, its plasma frequencies missed the measured ones by 13% in the median and were mostly too high, most of all in the magnets Fe and FeSn, at 1.7 and 2.6 times the measured."}, "notes": ["BoltzTraP2 interpolated the bands from 342 irreducible k-points. The sums over the Fermi surface are at 300 K, without spin–orbit coupling. The plasma frequency is Drude's, unscreened. All electrons are taken to have one mean free path λ, which isn't calculated. Correlations that make electrons heavier are left out."], "structure": {"cell": {"a": 9.273, "c": 11.417}, "sites": [["Sn", "3a", 0, 0, 0], ["Mo", "18f", 0.014, 0.1719, 0.4031], ["S", "6c", 0, 0, 0.2418], ["S", "18f", 0.0085, 0.3774, 0.2516]], "relaxed_in": "r²SCAN", "starting_structure": "a calculated one from the Materials Project"}, "values": {"plasma_frequency_eV": 1.62, "rms_fermi_velocity_1e5_m_per_s": 1.62, "resistivity_times_mean_free_path_1e-16_ohm_m2": 33.1, "lowest_plasma_frequency_eV": 1.49, "highest_plasma_frequency_eV": 1.84, "resistivity_times_mean_free_path_along_best_axis_1e-16_ohm_m2": 27.5, "resistivity_times_mean_free_path_along_worst_axis_1e-16_ohm_m2": 36.9}, "ground_state": {"method": "r²SCAN", "program": "dft", "energy_above_hull_meV_per_atom": 29, "magnetic_order": "none"}, "notes_on_the_results": {"notes": ["The plasma frequency is 1.49 eV in the ab plane and 1.84 along c, with a root mean square of 1.62.", "The resistivity times λ is 36.9 × 10⁻¹⁶ Ω m² in the ab plane and 27.5 along c, with a harmonic mean of 33.1.", "The remaining notes are on the crystal's structure and ground state.", "The ground state's Fermi level lies about 0.3 eV below a gap of about 1.1 eV, with 2 holes between them for every 15 atoms."]}, "run_times": {"this_property": ["r²SCAN single point with band energies, 5 runs (15 atoms, 196 k-points): from 10 s (bands at 46 k-points) to 21 s (bands at 342 k-points) on 16 vCPUs (AMD EPYC), summing to 85 s.", "BoltzTraP2, band interpolation and Boltzmann transport, 3 runs (15 atoms, 4 bands): from 2 s (120 irreducible k-points) to 3 s (342 irreducible k-points) on 4 vCPUs (AMD EPYC), summing to 8 s.", "Together these used 23 vCPU-minutes."]}}